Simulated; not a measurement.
{"formula": "YCo2", "space_group": "Fd-3m", "property": "relaxed structure and formation energy", "method": {"name": "r²SCAN", "program": "our DFT code", "known_error": "On magnetic metals in our tests, it missed measured formation enthalpies by 0.08 eV per atom and volumes by 2% on average. Its competing phases and elements may have used any of our builds. Put on one zero, their energies agreed within 0.13 meV per atom in nine of ten, but about one magnetic run in fifty ended in another state."}, "notes": ["A learned potential took the relaxation's first steps, and DFT finished it. No distortion of lower symmetry was looked for, except any that an order of spins or orbitals brings, so the crystal may be unstable against one.", "The hull is built from a list of measured and predicted phases of these elements, in the same method. Most of those were relaxed by a learned potential and then loosely by DFT, which in a few left the potential's cell as it was.", "In our tests the cohesive energies of 22 transition metals missed by 0.4 eV per atom on average, and a compound carries its elements' errors in proportion.", "The states at the Fermi level are averaged over about 0.1 eV.", "The formation energy is relative to hcp Y (ferromagnetic in r²SCAN, unlike the real metal; the moments lower that metal by about 40 meV per Y atom) and ferromagnetic fcc Co (lower in r²SCAN than its usual form).", "Our list of phases has no other structure of this formula, so none was compared.", "r²SCAN puts the magnetic metals Cr, Fe and Co too low in energy beside many of their compounds, so one that has been made can seem unstable, most of all where that element is among its competing phases. In our tests, the formation energies of CoSb, Co₂P, Zr₂Co, HfCo₂, FeGe, FeSi and Cr₃Si lay about 0.1 to 0.2 eV per atom above measured ones, but those of Pt's alloys with Cr or Fe (CrPt₃, FePt, FePt₃ and Fe₃Pt) lay about as far below.", "r²SCAN can give a metal moments that are too large, or that the real one lacks, and can choose the wrong order."], "structure": {"origin_choice": 2, "cell": {"a": 7.174}, "sites": [["Y", "8a", 0.125, 0.125, 0.125], ["Co", "16d", 0.5, 0.5, 0.5]], "relaxed_in": "r²SCAN", "before_relaxation": {"source": "a measured one from the Crystallography Open Database", "space_group": "Fd-3m", "origin_choice": 2, "cell": {"a": 7.215}, "sites": [["Y", "8a", 0.125, 0.125, 0.125], ["Co", "16d", 0.5, 0.5, 0.5]]}}, "values": {"formation_energy_eV_per_atom": -0.083, "energy_above_hull_meV_per_atom": 51, "cohesive_energy_eV_per_atom": 4.61, "band_gap_eV": 0.0, "states_at_fermi_level_per_eV_per_atom": 1.05, "unenhanced_sommerfeld_coefficient_mJ_per_K2_per_mol_of_atoms": 2.48, "density_g_per_cm3": 7.44, "volume_Å3_per_atom": 15.38, "magnetic_order": "ferromagnetic", "kind_of_order_is_decided_in_this_method": true, "net_moment_μB_per_formula_unit": 2.0, "dimensions_of_bonding": 3, "is_polar": false, "nearest_neighbours_Å": {"Co–Co": 2.54, "Y–Co": 2.97}, "neighbours": {"Y": "12 Co at 2.97 Å and 4 Y at 3.11 Å", "Co": "6 Co at 2.54 Å and 6 Y at 2.97 Å [icosahedron]"}, "lowest_mixture_of_other_formulas": [{"formula": "Y3Co8", "space_group": "Im-3m", "share_of_atoms": 0.733, "formation_energy_eV_per_atom": -0.14, "structure_is_by_analogy": true}, {"formula": "YCo", "space_group": "R-3m", "share_of_atoms": 0.267, "formation_energy_eV_per_atom": -0.116, "structure_is_from": "the Materials Project"}], "energy_above_that_mixture_meV_per_atom": 51}, "measured": ["Measured at an unlisted temperature: a = 7.215 Å (Physik (Berlin) 177, 247, 1992; COD 1540801). The relaxed volume is 1.7% smaller.", "Measurements find no magnetic order (an exchange-enhanced Pauli paramagnet; quoted by Wasilewski et al., arXiv:1908.02649, 2019).", "The measured Sommerfeld coefficient is 36.2 mJ/K² per mole of formula units (quoted by Wasilewski et al., arXiv:1908.02649, 2019).", "Measured: Sommerfeld coefficient 12.1 mJ/(K² mol of atoms).", "Measured on YCo2 (amorphous): saturation moment per atom 1.07 μB (approximate, moment per Co atom).", "Measured on YCo2 (amorphous): saturation moment per atom 1.07 μB (per Co atom, extrapolated to 0 K).", "Measured: volume 15.65 Å³/atom (diffraction)."], "repeats": [{"of": "relaxation and ground state", "report": ["VASP relaxed YCo₂ again in r²SCAN, from our DFT code's structure but with its own starting spins, with VASP's own PAW files and energies of the elements. Our DFT code's values are in brackets.", "It has space group Fd-3m, with a = 7.177 Å (7.174 Å).", "Formation energy: −0.081 eV per atom (−0.083).", "Volume: 15.40 Å³ per atom (15.38).", "Gap: 0.00 eV (0.00).", "Net moment: 2.04 μB per formula unit (2.00).", "Largest site moment: 1.49 μB (1.47).", "Magnetism: ferromagnetic, with a net moment of 2.04 μB per formula unit (μ₀M = 0.514 T). The moments within atomic spheres, whose radii are about 0.4 of each atom's shortest bond and so grow with it, are Y −0.33, Co 1.49 μB. The opposed moments on Y are too small to count in the order's name, and over 0.5 μB they would make it ferrimagnetic.", "This is the lowest state found from seven collinear starts. On the structure relaxed from parallel spins, rougher runs with fewer k-points give the states these energies in meV per Co, by the share of Co–Co pairs that are opposed: parallel, 0; 1/4 at 2.54 Å and half at 4.39 Å, +75; 1/3 at 2.54 Å and 2/3 at 4.39 Å, +121; 2/3 at 2.54 Å and 2/3 at 4.39 Å (1.1 μB on Co), +170. With each relaxed and with the full k-points, the best other state lies 35 meV per Co higher. The list leaves out further states, from +208 up.", "The best other state, which lay at +75 meV per Co in the rougher runs, has relaxed into a structure that differs from this one by a strain of up to 7.2% and shifts of up to 0.09 Å. A start with parallel spins that is relaxed from there reaches no clearly lower form."], "run_times": {"this_calculation": ["The learned potential PET-OMat, finite-difference Hessian to precondition DFT's relaxation, 9 runs: from 11 s to 15 s (both of those: 12 atoms) on 4 vCPUs (AMD EPYC), summing to 2.0 min."]}}], "notes_on_the_results": {"notes": ["The relaxed crystal is itself among the listed phases, one from the Materials Project, and the Materials Project or the COD lists a sample in its space group."]}, "run_times": {"relaxation_and_ground_state": ["Our DFT code, r²SCAN single point, 2 runs (6 atoms, spin-polarised): 8 s (5×5×5 k-mesh) and 10 s (8×8×8 k-mesh, light settings) on 4 vCPUs (AMD EPYC).", "Our DFT code, r²SCAN relaxation (6 atoms, 432 k-points, spin-polarised, 5 steps): 14 s on 4 vCPUs (AMD EPYC).", "Our DFT code, r²SCAN relaxation, 4 runs (spin-polarised): from 10 s (6 atoms, 432 k-points, 2 steps) to 42 s (12 atoms, 242 k-points, 10 steps) on 16 vCPUs (AMD EPYC), summing to 80 s.", "Our DFT code, r²SCAN single point, 7 runs: from 6 s (6 atoms, 8×8×8 k-mesh, light settings) to 28 s (12 atoms, 256 k-points, spin-polarised, light settings) on 4 vCPUs (AMD EPYC), summing to 2.0 min.", "Our DFT code, r²SCAN single point (12 atoms, 500 k-points, spin-polarised): 17 s on 16 vCPUs (AMD EPYC).", "Our DFT code, r²SCAN single point (12 atoms, 50 k-points, spin-polarised): 22 s on 4 vCPUs (Intel Xeon 6975P-C).", "Our DFT code, r²SCAN single point (12 atoms, 500 k-points, spin-polarised): 10 s on 16 vCPUs (AMD EPYC).", "Our DFT code, r²SCAN relaxation (12 atoms, 242 k-points, spin-polarised, 7 steps): 1.9 min on 4 vCPUs (Intel Xeon 6975P-C).", "Our DFT code, r²SCAN single point with band energies (6 atoms, 1,024 k-points, bands at 96 k-points, spin-polarised): 16 s on 4 vCPUs (AMD EPYC).", "Together these used 49 vCPU-minutes."]}}